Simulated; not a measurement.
{"formula": "Ba3InBi", "space_group": "C2/m", "property": "Bader charges", "method": {"name": "r²SCAN+rVV10, with Bader's analysis of the density", "program": "our DFT code", "known_error": "In our tests on over 100 crystals, our DFT code's and VASP's mean charges of an element differed by 0.01 e in the median, and by about 0.3 e at most, in perchlorates, where our DFT code's match a calculation with all the electrons."}, "notes": ["Sites are numbered by element in the order of the structure's list, and are given only where an element's atoms differ by 0.05 e or more.", "A Bader charge is not an oxidation state: in a salt it's usually smaller, and in an alloy it also counts how the atoms share the space.", "Our own script averages the atoms' charges, and gives any maximum of the density on a bond between two like atoms of a non-metal or metalloid to those atoms.", "Electrons between the atoms, as in an electride, count as an atom's unless the density has a maximum there.", "The values leave out spin–orbit coupling."], "values": {"mean_charges_e": {"Ba": 1.09, "In": -1.54, "Bi": -1.73}, "charges_of_unlike_sites_e": {"Ba1": 1.01, "Ba2": 1.07, "Ba3": 1.18}, "mean_basin_volumes_Å3": {"Ba": 33.4, "In": 51.8, "Bi": 57.9}}, "structure": {"cell": {"a": 12.726, "b": 5.427, "c": 12.291, "beta": 98.31}, "sites": [["Ba", "4i", 0.0966, 0, 0.3959], ["Ba", "4i", 0.2602, 0, 0.7275], ["Ba", "4i", 0.4021, 0, 0.0984], ["In", "4i", 0.4082, 0, 0.4109], ["Bi", "4i", 0.123, 0, 0.1114]], "relaxed_in": "r²SCAN+rVV10", "starting_structure": "a calculated one from the Alexandria database"}, "ground_state": {"method": "r²SCAN+rVV10", "program": "our DFT code", "energy_above_hull_meV_per_atom": 123, "magnetic_order": "none"}, "run_times": {"this_property": ["Our DFT code, r²SCAN+rVV10 single point with Bader charges (10 atoms, 243 k-points): 13 s on 16 vCPUs (AMD EPYC)."]}}